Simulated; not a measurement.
{"formula": "BaCu2SnS4", "space_group": "P3_121", "property": "surface energy and band edges", "of": {"face": "(1 0 -1 0)", "terminations": ["S, with CuS at 0.28 Å beneath it as cut", "S, with Sn at 0.33 Å, S at 0.62 Å and Cu at 0.74 Å beneath it as cut"]}, "method": {"name": "r²SCAN on a slab, with HSE06 for the band edges that are marked so", "program": "dft", "known_error": "In our tests on ten faces, ionisation energies were on average 0.4 eV off in HSE06 and 0.8 in r²SCAN, and up to 1.1 and 1.7 too low (MgO), and seven faces' affinities 0.3 and 0.4 eV off on average, and up to 0.9 and 1.2; the surface energy is untested."}, "notes": ["The band edges are the crystal's own, and leave out the face's states in the gap, which either side may hold.", "The cut breaks 6.0 Ba–S (3.21 to 3.32 Å), 4.0 Cu–S (2.31 to 2.32 Å) and 2.0 Sn–S (2.43 Å) bonds per nm², for the two new faces together.", "The slab's two sides differ, so its energy and stress are their means, and any pair of numbers is in the order of the terminations.", "The slab is bare and stoichiometric. A learned potential (PET-OMat) chose its cut and starting positions, from which r²SCAN relaxed it, with its middle held. A reconstruction may have been missed.", "The values leave out spin–orbit coupling.", "The remaining notes are on the crystal's structure and ground state.", "r²SCAN puts Cu's and Ag's filled d levels too high, so such a compound's gap is typically 0.6 to 1.1 eV too narrow, and can close."], "caution": "Some of these results are doubtful; see the notes after them.", "structure": {"cell": {"a": 6.389, "c": 15.718}, "sites": [["Ba", "3a", 0.4261, 0, "1/3"], ["Cu", "6c", 0.0635, 0.4321, 0.4214], ["Sn", "3b", 0.2945, 0, "5/6"], ["S", "6c", 0.0601, 0.5582, 0.0469], ["S", "6c", 0.1124, 0.7653, 0.502]], "relaxed_in": "r²SCAN", "starting_structure": "a calculated one from the Materials Project", "slab": {"atoms": 72, "thickness_A": 16.6, "surface_cell": {"a": 6.39, "b": 15.72, "gamma": 90.0}}}, "values": {"mean_surface_energy_J_per_m2": 0.56, "ionisation_energy_eV": [4.59, 4.66], "electron_affinity_eV": [3.83, 3.9], "ionisation_energy_hse06_eV": [5.14, 5.04], "electron_affinity_hse06_eV": [3.54, 3.44], "empty_surface_states_below_conduction_bottom_eV": 0.63, "mean_tensile_surface_stress_averaged_over_directions_N_per_m": 0.1, "outer_atoms_move_out_from_slab_middle_A": [{"S": 0.0}, {"S": 0.13}]}, "measured": ["Measured on BaCu2SnS4 (P3121): electron affinity 3.28 eV (film, UPS and inverse photoemission)."], "ground_state": {"method": "r²SCAN", "program": "dft", "energy_above_hull_meV_per_atom": 0, "magnetic_order": "none"}, "notes_on_the_results": {"notes": ["The slab has a gap of at most 0.2 eV, because its faces have states of their own or charge passes between them. Moments or a larger reconstruction could widen the gap and lower the energy.", "Another cut of this face gives 0.56 J/m², as the mean of its two sides."]}, "run_times": {"this_property": ["The learned potential PET-OMat, first guess at the structure, which DFT may not use (24 atoms): 8 s on 4 vCPUs (AMD EPYC).", "The learned potential PET-OMat, screening and relaxations of candidate slabs, 3 runs (at most 128 atoms): from 2.4 min (1 face) to 13 min (13 faces) on 16 vCPUs, summing to 23 min.", "r²SCAN single point, 29 runs: from 21 s (48 atoms, 6 k-points, cell with vacuum) to 12 min (144 atoms, 18 k-points, cell with vacuum) on 16 vCPUs, summing to 98 min.", "r²SCAN single point, 2 runs (24 atoms, 70 k-points): 1.7 to 1.9 min each on 4 vCPUs (AMD EPYC).", "r²SCAN relaxation in a fixed cell, 8 runs (cell with vacuum): from 50 s (48 atoms, 8 k-points, 5 steps) to 9.4 min (96 atoms, 12 k-points, 8 steps) on 16 vCPUs (AMD EPYC), summing to 27 min.", "r²SCAN relaxation in a fixed cell, 2 runs (144 atoms, 12 k-points, cell with vacuum): 6.7 min (6 steps) and 8.2 min (7 steps) on 32 vCPUs (AMD EPYC).", "r²SCAN single point with band energies, 4 runs (cell with vacuum): from 2.8 min (72 atoms, 10 k-points, bands at 17 k-points) to 15 min (144 atoms, 18 k-points, bands at 11 k-points) on 16 vCPUs (AMD EPYC), summing to 36 min.", "r²SCAN single point with band energies, 2 runs (24 atoms, bands at 1 k-point): 21 s (36 k-points) and 27 s (50 k-points) on 4 vCPUs (AMD EPYC).", "HSE06 single point with band energies (24 atoms, 36 k-points, bands at 1 k-point): 1.7 min on 16 vCPUs (Intel Xeon).", "HSE06 single point (96 atoms, 4 k-points, cell with vacuum): 11 min on 32 vCPUs (Intel Xeon).", "HSE06 single point, 3 runs (cell with vacuum): from 2.8 min (48 atoms, 6 k-points) to 31 min (96 atoms, 4 k-points) on 16 vCPUs, summing to 38 min.", "Together these used 74 vCPU-hours.", "These runs were for 6 cuts of its faces together."]}}